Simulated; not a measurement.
{"formula": "Ba7InBi2O2", "space_group": "I4/mmm", "property": "magnetic ground state among collinear orders", "method": {"name": "r²SCAN+rVV10", "program": "dft", "known_error": "On metals with no moment on V to Ni or in an f shell in our tests, it told rightly whether a magnet has a net moment or is an antiferromagnet in 4 of 7, gave moments to 7 of 18 that have no magnetic order, and made weak magnets' moments several times too large. Its competing phases and elements may have used any of our builds. Put on one zero, their energies agreed within 0.13 meV per atom in nine of ten, but about one magnetic run in fifty ended in another state."}, "notes": ["The moments are spins alone, and a site's is that within a sphere whose radius is about 0.4 of its atom's shortest bond.", "The values with spin–orbit coupling rest on a further run, with no atom moved and the spins started along c. All the others leave it out.", "r²SCAN+rVV10 can give a metal moments that are too large, or that the real one lacks, and can choose the wrong order."], "caution": "Some of these results are doubtful; see the notes after them.", "values": {"magnetic_order": "antiferromagnetic", "kind_of_order_is_decided_in_this_method": true, "net_moment_μB_per_formula_unit": 0.0, "site_moments_μB": {"In": [0.27, -0.27]}, "with_spin_orbit": {"sizes_of_spin_moments_μB": {"In": 0.26}}, "without_it_on_the_same_k_points": {"sizes_of_spin_moments_μB": {"In": 0.27}}, "list_of_orders": [{"order": "the ground state's order (spins opposed in half of the In–In pairs at 5.34 Å and 1/4 at 15.29 Å)", "energy_meV_per_magnetic_atom": -11.1}, {"order": "spins opposed in none of the In–In pairs at 5.34 Å and all at 15.29 Å", "energy_meV_per_magnetic_atom": -0.2}, {"order": "parallel spins", "energy_meV_per_magnetic_atom": 0}, {"order": "spins opposed in half of the In–In pairs at 5.34 Å and half at 15.29 Å", "energy_meV_per_magnetic_atom": 13.6}, {"order": "spins opposed in all of the In–In pairs at 5.34 Å and half at 15.29 Å", "energy_meV_per_magnetic_atom": 24}]}, "structure": {"cell": {"a": 5.342, "c": 29.72}, "sites": [["Ba", "2a", 0, 0, 0], ["Ba", "4e", 0, 0, 0.1999], ["Ba", "8g", 0, 0.5, 0.0961], ["In", "2b", 0, 0, 0.5], ["Bi", "4e", 0, 0, 0.3192], ["O", "4e", 0, 0, 0.096]], "relaxed_in": "r²SCAN+rVV10", "starting_structure": "a calculated one from the Alexandria database"}, "ground_state": {"method": "r²SCAN+rVV10", "program": "dft", "energy_above_hull_meV_per_atom": 13}, "notes_on_the_results": {"notes": ["By their coarse meshes of k-points, the list's energies can be several meV off.", "Spins are opposed in half of the In–In pairs at 5.34 Å and in half at 7.55 Å. The spins form (110) layers 3.8 Å apart, two up and two down.", "This is the lowest state found from six collinear starts. The list's distances and energies, per In, are from rougher runs with fewer k-points, on the structure relaxed from parallel spins. With the two compared states relaxed and with the full k-points, this state lies 15.4 meV per In below parallel spins. The list leaves out the state without moments, which lies at +44.", "In its magnetic order, a distortion strains the crystal by up to 0.4% and shifts atoms by up to 0.04 Å, which is averaged out in the structure that is given.", "The ground state's bands, in r²SCAN+rVV10, touch or overlap only slightly, and that functional can close a real gap.", "Spin–orbit coupling takes the ground state's density of states at the Fermi level from 0.12 to 0.16 per eV per atom."]}}